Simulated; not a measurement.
{"material": "amorphous Si₆₂B₃₁La₇ oxynitride with 38% N", "family": "silicate glasses and oxynitrides", "design": {"base": "Si", "second": "La", "second_percent": 7, "third": "B", "third_percent": 31, "fourth": null, "fourth_percent": 0, "nitrogen": 38}, "nominal_atomic_percent": {"B": 12.3, "La": 2.78, "N": 22.93, "O": 37.41, "Si": 24.59}, "method": "One cell of this glass, which learned potentials quenched from the melt and DFT then relaxed. One cell's values scatter about the glass's. Springs kept the hot anions from pairing. So fast a quench leaves more disorder than a real glass has, and the composition may really crystallise or unmix. VASP then calculated the cells in r²SCAN+rVV10 at one k-point, without spin. A cell counts as relaxed if no force is over 0.15 eV/Å. A learned potential proposes how the ions follow a strain or a field, and directions in which it slides are pinned. That can leave one cell's modulus a fifth too high. The moduli are Voigt's averages, an upper bound. Neighbours are counted within 1.32 times the cation's usual distance to its three nearest anions, and their means are over the cations. The mean bond length averages each kind of bond's median. The formation energy is from the elements' crystals and molecules, whose runs had their own cutoff and k-meshes, with no correction. The electrons' responses are plain r²SCAN's. The spectrum is of independent electrons on a finer mesh, with the empty bands raised by HSE06's shift. Tauc's line is fitted where α is 30,000 to 200,000 per cm, and no gap is given where it ends well below the cells' lowest transitions. The index is at 633 nm, from ε∞ in a finite field, with that spectrum's dispersion.", "check_against_measurements": {"summary": "Against measurements on dense films and bulk glasses of oxides and oxynitrides, this method's mean error, and its root-mean-square error in a change, were: density 1% low and 5% (45 cases); Young's modulus 18% low and 21% (29 cases); index 1% high and 3% (34 cases); dielectric constant κ 3% low and 37% (76 cases); Tauc gap 13% low and 23% (31 cases, and 1 with no value). Over amorphous materials of all sorts, they were 1% high and 2% for 50 bond lengths, and 1% high and 13% for 53 coordination numbers. No formation energy or thermal conductivity was compared.", "properties": {"density": {"bar": "met", "least_change_taken_as_resolved": "12%"}, "Young's modulus": {"bar": "missed, with an error in a change of 21% (23% among films), against a bar of 11% and 64% for predicting no change", "least_change_taken_as_resolved": "26%"}, "refractive index": {"bar": "missed, with an error in a change of 4.1% among films, against a bar of 3.5% and 19% for predicting no change", "least_change_taken_as_resolved": "7%"}, "dielectric constant κ": {"bar": "missed, with an error in a change of 37% (45% among films), against a bar of 15% and 90% for predicting no change", "least_change_taken_as_resolved": "45%"}, "Tauc gap": {"bar": "missed, with an error in a change of 23%, against a bar of 9% and 39% for predicting no change", "least_change_taken_as_resolved": "26%"}, "mean bond length": {"bar": "missed, with an error in a change of 2.7% among films, against a bar of 2% and 22% for predicting no change", "least_change_taken_as_resolved": "4%"}, "mean coordination number": {"bar": "missed, with an error in a change of 13% (15% among films), against a bar of 10% and 69% for predicting no change", "least_change_taken_as_resolved": "17%"}}}, "caution": "Some of these results are doubtful; see the notes after them.", "atoms_in_the_cell": {"B": 12, "La": 3, "N": 23, "O": 38, "Si": 25}, "density_g_per_cm3": 2.828, "youngs_modulus_gpa": 115.542, "mean_coordination": 3.925, "mean_bond_length_angstrom": 1.745, "formation_energy_ev_per_atom": -2.15, "static_dielectric_constant": 6.894, "refractive_index": 1.724, "tauc_gap_ev": 4.712, "bulk_modulus_gpa": 84.871, "shear_modulus_gpa": 45.378, "electronic_dielectric_constant": 2.917, "hse06_gap_between_levels_at_gamma_ev": 4.563, "failures": [], "structure_from_the_learned_potential": {"cubic_cell_side_angstrom": 10.852, "positions_angstrom": {"B": [[2.002, 1.26, 2.383], [3.838, 0.16, 6.91], [10.586, 5.844, 8.115], [7.038, 5.485, 5.4], [8.466, 10.602, 8.577], [8.152, 3.826, 3.902], [4.834, 6.667, 5.042], [5.412, 2.71, 8.039], [10.31, 5.146, 1.262], [1.36, 4.774, 9.174], [10.485, 2.926, 9.782], [8.885, 9.653, 2.273]], "La": [[5.96, 2.428, 4.637], [10.063, 0.757, 5.685], [2.547, 6.727, 2.033]], "N": [[7.227, 5.641, 6.85], [0.459, 2.292, 10.781], [5.063, 10.178, 7.113], [8.248, 4.839, 4.921], [5.985, 8.651, 0.375], [3.129, 8.415, 8.2], [5.844, 5.654, 4.65], [7.079, 4.109, 2.847], [1.259, 10.379, 9.684], [7.168, 0.414, 5.522], [7.563, 0.811, 8.163], [4.852, 7.044, 6.472], [2.358, 2.653, 1.903], [4.142, 7.209, 3.903], [0.826, 4.908, 1.482], [2.321, 4.224, 10.134], [4.308, 4.769, 2.344], [1.236, 5.952, 8.318], [6.056, 7.957, 8.393], [3.54, 3.039, 4.462], [6.543, 3.174, 8.772], [9.781, 10.594, 8.157], [1.609, 0.234, 1.472]], "O": [[8.659, 3.162, 7.079], [0.102, 4.076, 9.129], [8.591, 2.59, 4.062], [1.594, 8.369, 0.893], [7.824, 7.337, 10.551], [10.089, 8.648, 10.189], [4.808, 3.501, 10.704], [10.273, 9.637, 2.046], [5.483, 5.53, 9.02], [9.358, 4.137, 1.387], [1.81, 7.585, 5.929], [0.735, 9.999, 5.502], [2.962, 0.192, 7.926], [9.201, 2.53, 9.532], [2.918, 1.58, 10.253], [1.466, 8.635, 3.344], [9.649, 6.333, 9.007], [3.344, 9.497, 4.822], [6.319, 6.542, 1.991], [4.151, 9.364, 2.179], [2.068, 0.951, 3.696], [3.826, 9.873, 10.333], [7.815, 9.68, 9.383], [8.612, 10.079, 3.687], [4.101, 2.963, 8.316], [1.113, 2.076, 5.823], [5.97, 9.249, 4.069], [9.882, 6.402, 0.852], [5.66, 1.926, 6.939], [8.253, 8.32, 2.151], [6.518, 0.736, 3.041], [10.103, 5.408, 6.913], [7.49, 2.211, 0.963], [5.599, 0.397, 0.736], [7.141, 4.66, 0.136], [3.649, 0.932, 5.816], [8.197, 10.56, 1.333], [0.512, 8.419, 7.987]], "Si": [[5.997, 4.283, 9.928], [1.783, 8.948, 4.953], [5.796, 5.332, 2.938], [7.791, 3.751, 1.324], [3.506, 3.035, 9.844], [7.1, 10.415, 4.116], [4.413, 8.854, 3.756], [5.965, 6.392, 7.698], [4.705, 8.506, 7.445], [7.09, 7.725, 1.284], [2.79, 9.889, 9.084], [6.413, 0.403, 6.982], [7.019, 0.757, 1.453], [9.514, 7.182, 10.366], [3.389, 3.544, 2.913], [2.479, 1.817, 5.052], [6.823, 8.516, 9.75], [0.986, 9.462, 1.902], [8.032, 2.419, 8.42], [4.817, 9.822, 0.742], [10.783, 9.548, 8.991], [8.695, 4.721, 6.572], [1.773, 7.499, 7.581], [1.427, 3.547, 0.713], [1.473, 0.87, 10.723]]}}, "structure_relaxed_by_dft": {"cubic_cell_side_angstrom": 10.856, "positions_angstrom": {"B": [[2.012, 1.261, 2.384], [3.834, 0.165, 6.899], [10.582, 5.833, 8.122], [7.022, 5.43, 5.409], [8.447, 10.608, 8.599], [8.207, 3.779, 3.897], [4.853, 6.647, 5.041], [5.411, 2.727, 8.045], [10.332, 5.146, 1.249], [1.358, 4.781, 9.187], [10.472, 2.936, 9.809], [8.893, 9.663, 2.283]], "La": [[5.905, 2.486, 4.643], [10.047, 0.801, 5.673], [2.577, 6.738, 1.997]], "N": [[7.222, 5.614, 6.863], [0.457, 2.288, 10.783], [5.058, 10.187, 7.107], [8.226, 4.766, 4.948], [5.973, 8.633, 0.389], [3.129, 8.413, 8.191], [5.823, 5.579, 4.663], [7.115, 4.077, 2.845], [1.256, 10.382, 9.679], [7.176, 0.454, 5.53], [7.534, 0.806, 8.194], [4.882, 7.045, 6.464], [2.362, 2.65, 1.908], [4.202, 7.213, 3.889], [0.845, 4.912, 1.476], [2.317, 4.218, 10.127], [4.341, 4.742, 2.341], [1.227, 5.955, 8.327], [6.065, 7.96, 8.395], [3.511, 3.068, 4.474], [6.541, 3.181, 8.786], [9.756, 10.59, 8.155], [1.622, 0.236, 1.469]], "O": [[8.657, 3.134, 7.095], [0.075, 4.109, 9.177], [8.727, 2.567, 4.015], [1.588, 8.365, 0.898], [7.824, 7.338, 10.559], [10.087, 8.657, 10.193], [4.801, 3.499, 10.713], [10.283, 9.656, 2.053], [5.481, 5.539, 9.039], [9.385, 4.126, 1.349], [1.794, 7.596, 5.923], [0.726, 10.027, 5.493], [2.957, 0.187, 7.918], [9.189, 2.536, 9.552], [2.924, 1.579, 10.26], [1.476, 8.657, 3.343], [9.637, 6.343, 8.998], [3.345, 9.488, 4.841], [6.369, 6.522, 2.011], [4.133, 9.386, 2.184], [2.087, 0.946, 3.701], [3.834, 9.872, 10.324], [7.808, 9.688, 9.419], [8.608, 10.093, 3.692], [4.097, 2.988, 8.312], [1.102, 2.101, 5.821], [5.962, 9.309, 4.055], [9.889, 6.398, 0.836], [5.663, 1.948, 6.94], [8.269, 8.324, 2.149], [6.534, 0.796, 3.044], [10.102, 5.383, 6.92], [7.499, 2.208, 0.921], [5.6, 0.391, 0.745], [7.147, 4.664, 0.141], [3.651, 0.949, 5.808], [8.194, 10.567, 1.34], [0.508, 8.427, 7.99]], "Si": [[5.995, 4.287, 9.946], [1.769, 8.965, 4.956], [5.827, 5.304, 2.941], [7.817, 3.741, 1.317], [3.502, 3.038, 9.841], [7.101, 10.468, 4.121], [4.413, 8.867, 3.76], [5.974, 6.391, 7.707], [4.714, 8.511, 7.441], [7.101, 7.721, 1.291], [2.784, 9.886, 9.08], [6.406, 0.418, 6.985], [7.023, 0.771, 1.449], [9.515, 7.188, 10.362], [3.389, 3.549, 2.915], [2.469, 1.827, 5.054], [6.818, 8.521, 9.762], [0.992, 9.479, 1.908], [8.023, 2.408, 8.444], [4.81, 9.821, 0.743], [10.774, 9.56, 8.988], [8.69, 4.697, 6.586], [1.765, 7.503, 7.579], [1.432, 3.539, 0.715], [1.471, 0.87, 10.72]]}}, "notes_on_the_results": {"known_limit": "Over the 6 cells of amorphous Si₆₂B₃₁La₇ oxynitride with 38% N, 6 of the 75 B atoms have only two neighbours. The learned potential's fast quench often leaves such atoms, so boron's coordination here, and the properties that depend on it, needn't be a real glass's."}, "run_times": ["melt and quench on the learned potential PET-MAD-S 1.6 (with VASP's single points, to correct its pressure), 6 runs (101 to 103 atoms): 3,533 to 4,102 s each on 4 vCPUs (Intel Xeon).", "r²SCAN+rVV10 relaxation in VASP, 6 runs (101 to 103 atoms): 421 to 599 s each on 16 vCPUs (AMD EPYC).", "r²SCAN response to a field in VASP, 4 runs (101 to 103 atoms): 1,643 to 2,647 s each on 16 vCPUs (AMD EPYC).", "r²SCAN+rVV10 force constants in VASP, 4 runs (101 to 103 atoms): 556 to 1,044 s each on 16 vCPUs (Intel Xeon).", "r²SCAN+rVV10 elastic constants in VASP, 6 runs (101 to 103 atoms): 749 to 1,213 s each on 16 vCPUs (AMD EPYC).", "HSE06 levels in VASP, 4 runs (101 to 103 atoms): 201 to 252 s each on 16 vCPUs (AMD EPYC).", "r²SCAN optical spectrum in VASP, 4 runs (101 to 103 atoms): 476 to 790 s each on 16 vCPUs (AMD EPYC)."]}